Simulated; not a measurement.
{"formula": "SrZnTeO5", "space_group": "C2/c", "property": "Bader charges", "method": {"name": "r²SCAN, with Bader's analysis of the density", "program": "our DFT code", "known_error": "In our tests on over 100 crystals, our DFT code's and VASP's mean charges of an element differed by 0.01 e in the median, and by about 0.3 e at most, in perchlorates, where our DFT code's match a calculation with all the electrons."}, "notes": ["A Bader charge is not an oxidation state: in a salt it's usually smaller, and in an alloy it also counts how the atoms share the space.", "Our own script averages the atoms' charges, and gives any maximum of the density on a bond between two like atoms of a non-metal or metalloid to those atoms.", "The values leave out spin–orbit coupling.", "The remaining notes are on the crystal's structure and ground state.", "The gap of an oxide of Zn, Cd, In or tetravalent Sn in r²SCAN is often half the real one."], "values": {"mean_charges_e": {"Sr": 1.67, "Zn": 1.35, "Te": 3.47, "O": -1.3}, "mean_basin_volumes_Å3": {"Sr": 16.9, "Zn": 11.0, "Te": 8.5, "O": 14.4}}, "structure": {"cell": {"a": 6.773, "b": 9.397, "c": 7.418, "beta": 113.18}, "sites": [["Sr", "4e", 0, 0.334, 0.25], ["Zn", "4e", 0, 0.6911, 0.25], ["Te", "4a", 0, 0, 0], ["O", "4e", 0, 0.0655, 0.25], ["O", "8f", 0.094, 0.1902, 0.586], ["O", "8f", 0.206, 0.4464, 0.9222]], "relaxed_in": "r²SCAN", "starting_structure": "a calculated one from the Alexandria database"}, "ground_state": {"method": "r²SCAN", "program": "our DFT code", "energy_above_hull_meV_per_atom": 5, "magnetic_order": "none"}, "run_times": {"this_property": ["Our DFT code, r²SCAN single point with Bader charges (16 atoms, 175 k-points): 11 s on 16 vCPUs (AMD EPYC)."]}}